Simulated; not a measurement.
{"material": "amorphous GeO₂", "defect": "interstitial Li", "method": "These results are calculated by density functional theory, in the hybrid HSE06 unless a key names another functional. The film is modelled by 6 periodic cells, with no surface, which were chosen from 11 for a low energy and a wide gap. First the learned potential PET-MAD-S 1.6 quenched them from the melt at about 60 K/ps, with springs to keep hot anions from pairing. r²SCAN then aged each by keeping whichever of over 100 local disturbances lowered it, and r²SCAN+rVV10 relaxed it to zero stress. Plain r²SCAN then relaxed its atoms once more. Each site is a random hollow of a cell. The film only relaxes about the defect, and isn't melted or annealed with it, so an impurity that was there during growth may be bonded otherwise. The search can move the defect by a bond or more, and to another place at each charge. Our plane-wave PAW DFT code relaxed each charge at fixed volume and spin, first in r²SCAN (500 eV) from distorted starts and from the neighbouring charges' structures, and then in HSE06 (450 eV) from the best of those, at the k-point (¼, ¼, ¼), with Γ too for the band edges. Spin–orbit coupling and zero-point motion are left out. Charged cells have Kumagai and Oba's correction, and vertical levels that of Gake et al., both in our own code, with the film's dielectric constants from perturbation theory in r²SCAN, at Γ in one to three of its cells.", "known_error": "In our tests, mostly on vacancies, H and main-group guests in oxides and nitrides, a site's thermodynamic level in HSE06 moved by 0.05 eV in VASP at the same structures (root mean square), by 0.2 in a cell four times as large, and by 0.2 with 60% more starts, which moved a mean of six sites by 0.1. Most hardly moved, and a few by 1 eV or more. Those starts moved HSE06's vertical levels by 0.4 eV, and formation energies in both HSE06 and r²SCAN by 0.2, apart from two sites in Si₃N₄. Where we compared them, HSE06's gaps of such cells lay from about 1.5 eV under measured ones (SiO₂ and AlN) to about 1 over (Nb₂O₅), so whether a level near an edge is in a real film's gap isn't settled.", "check_against_measurements": "In HSE06, eleven vertical levels in amorphous oxides were 0.9 eV from measured absorption, photoemission and detrapping energies (root mean square), which misses our bar of 0.6, though an absorption also has the attraction that these leave out. The error in a change was 1.2 eV, against 2.1 for predicting none. HSE06's thermodynamic levels in two silicate glasses failed against redox potentials in melts: under 80% of pairs were in order, and changes were worse than predicting none. A melt compensates each charge and these cells don't, and the errors follow the defect's charge, by about 1 eV for each unit.", "definitions": "A level is the Fermi level at which two relaxed charges are equal in energy, whatever barrier lies between them. A vertical level keeps the atoms of its first charge, and has no attraction between electron and hole. Each method's edges are its own highest filled and lowest empty levels of the same cell with nothing added. They can be tail states, and they and the film's own traps can lie on the miscoordinated atoms that a fast quench leaves. U is the level at which a charge gains an electron less that at which it loses one. It is given only at sites where every carrier is on or beside the defect, and the spin on the Li changes in both steps with no bond between anions made or broken, so its mean needn't be the difference of the mean levels. A carrier counts as spread if under about half of it lies in a sphere of 15 atoms' volume. So small a cell can't hold a shallow, hydrogen-like state. A state with no unpaired electron is spin-restricted. Each method has its own state of each charge, which is the lowest that it found, except that one with a spread carrier has to be 0.7 eV lower to count, and one with a carrier trapped elsewhere 0.5 eV. Charges that weren't tried can be lower, as the film itself can trap further carriers. A bond is any contact within 0.45 Å of the covalent radii's sum that no third atom bridges at over 80°. Formation energies have the Fermi level at the method's own valence edge, and exchange atoms with bcc Li. They leave out what the glass itself gained, where undoing the defect shows a gain. If the Li held all the change, its formal valence would be the charge. An atom's spin or share is that in its Voronoi cell.", "charges_tried": ["+1", "0"], "site": "5 of 6", "place_angstrom": [12.04, 3.33, 5.91], "the_host_cells_atoms_by_number_of_bonds_in_r2scan": {"Ge": {"4": 36}, "O": {"2": 72}}, "structure_before_relaxing_made_from_the_r2scan_host": {"lattice_angstrom": [[12.326, -0.205, -0.277], [-0.206, 11.805, -0.128], [-0.279, -0.127, 11.4]], "positions_angstrom": {"Ge1": [4.34, 6.1, 3.84], "Ge2": [3.3, 0.14, 9.24], "Ge3": [2.19, 4.35, 8.9], "Ge4": [5.08, 2.06, 2.57], "Ge5": [4.16, 5.97, 7.0], "Ge6": [8.89, 7.92, 3.61], "Ge7": [11.45, 9.47, 8.55], "Ge8": [5.05, 1.23, 6.77], "Ge9": [4.36, 2.43, 10.8], "Ge10": [7.1, 5.72, 4.65], "Ge11": [1.97, 9.57, 7.82], "Ge12": [6.59, 3.94, 7.17], "Ge13": [1.63, 4.59, 3.51], "Ge14": [11.07, 9.94, 3.8], "Ge15": [8.91, 7.89, 9.43], "Ge16": [0.25, 2.47, 1.56], "Ge17": [8.96, 4.91, 8.85], "Ge18": [4.72, 11.15, 3.91], "Ge19": [4.97, 8.71, 7.75], "Ge20": [1.49, 6.27, 11.2], "Ge21": [6.52, 8.93, 5.05], "Ge22": [4.21, 7.78, 1.2], "Ge23": [-0.07, 11.8, -0.16], "Ge24": [9.91, 2.14, 8.42], "Ge25": [1.78, 11.07, 4.94], "Ge26": [0.57, 1.84, 8.25], "Ge27": [-0.16, 6.57, 2.27], "Ge28": [1.33, 9.04, 0.97], "Ge29": [6.85, 10.15, 9.62], "Ge30": [10.08, 4.5, 0.68], "Ge31": [7.22, 1.48, 10.13], "Ge32": [10.77, -0.15, 6.56], "Ge33": [2.85, 2.35, 4.96], "Ge34": [10.52, 0.23, 1.87], "Ge35": [8.05, 2.21, 1.78], "Ge36": [7.4, 8.48, 0.58], "O37": [3.23, 10.33, 4.32], "O38": [3.37, 3.57, 9.93], "O39": [3.03, 5.42, 2.92], "O40": [0.95, 1.52, 0.26], "O41": [9.11, 6.57, 8.31], "O42": [0.83, 5.72, 1.1], "O43": [0.9, 7.92, 10.92], "O44": [11.26, 3.22, 0.68], "O45": [4.82, 0.31, 2.57], "O46": [10.51, 10.1, 7.22], "O47": [8.13, 7.38, 10.91], "O48": [8.25, 8.95, 4.89], "O49": [11.92, 1.11, 2.44], "O50": [7.26, 4.5, 8.68], "O51": [7.61, 4.64, 5.91], "O52": [4.96, 4.43, 6.87], "O53": [0.27, 5.69, 3.72], "O54": [1.84, 3.76, 5.03], "O55": [7.19, -0.01, 9.24], "O56": [3.48, 6.52, 0.2], "O57": [4.59, 0.12, 8.04], "O58": [5.86, 2.55, 9.88], "O59": [3.05, 9.11, 1.33], "O60": [0.45, 8.76, 8.11], "O61": [2.81, 5.73, 8.04], "O62": [5.49, 0.42, 5.3], "O63": [8.57, 6.21, 3.86], "O64": [5.26, 9.51, 9.26], "O65": [1.95, 0.91, 4.52], "O66": [11.51, 1.82, 9.05], "O67": [6.77, 2.4, 2.94], "O68": [8.04, 8.41, 2.18], "O69": [6.19, 7.2, 5.11], "O70": [1.93, 1.17, 9.05], "O71": [0.47, 10.14, 4.3], "O72": [5.85, 9.59, 6.51], "O73": [3.6, 6.4, 5.4], "O74": [4.69, 7.49, 2.85], "O75": [10.52, 8.55, 9.69], "O76": [5.76, 5.04, 3.75], "O77": [10.76, 0.04, 0.12], "O78": [9.85, 3.79, 7.83], "O79": [0.74, 10.65, 0.89], "O80": [4.7, 2.92, 1.1], "O81": [6.48, 2.19, 7.13], "O82": [3.96, 0.72, 10.73], "O83": [5.35, 7.01, 7.78], "O84": [0.32, 8.25, 2.21], "O85": [8.77, 2.19, 9.74], "O86": [7.5, 10.12, -0.07], "O87": [5.73, 8.04, 0.39], "O88": [-0.04, 0.96, 6.87], "O89": [5.91, 9.89, 3.72], "O90": [9.18, 1.11, 2.51], "O91": [10.6, 8.24, 3.83], "O92": [9.54, 0.94, 7.18], "O93": [7.43, 1.29, 0.43], "O94": [7.95, 9.15, 8.67], "O95": [2.52, 10.31, 9.31], "O96": [3.27, 8.54, 7.31], "O97": [9.59, 4.95, 10.46], "O98": [1.19, 3.42, 7.83], "O99": [1.78, 10.89, 6.68], "O100": [1.07, 5.17, 9.96], "O101": [1.54, 3.29, 2.34], "O102": [10.51, 5.95, 1.6], "O103": [3.54, 2.09, 6.54], "O104": [10.4, 10.38, 2.26], "O105": [-0.26, 11.12, 9.6], "O106": [10.32, 11.2, 4.77], "O107": [8.61, 3.82, 1.36], "O108": [4.12, 2.75, 3.84], "Li109": [12.04, 3.33, 5.91]}}, "gap_in_hse06_ev": 5.19, "gap_in_r2scan_ev": 3.9, "levels": [{"charges": "+1/0", "above_valence_edge_in_hse06_ev": 5.01, "below_conduction_edge_in_hse06_ev": 0.18, "above_valence_edge_in_r2scan_ev": 3.96, "notes_on_hse06": ["Here the spin changes on the atoms beside the Li, and hardly on the Li itself."]}], "vertical_levels": [{"from_charge": "0", "to_charge": "+1", "above_valence_edge_in_hse06_ev": 2.73, "below_conduction_edge_in_hse06_ev": 2.46}], "states_in_hse06": [{"charge": "+1", "unpaired_electrons": 0, "lowest_of_the_charges_tried_at_fermi_levels": "below 5.01 eV", "formation_energy_in_r2scan_ev": -5.33, "correction_included_in_hse06_ev": 0.36, "bonds_of_the_added_Li": "O at 1.88, O at 1.96, O at 2.02 Å", "unpaired_electrons_tried_in_either_method": [0], "starts": {"HSE06": 1, "r²SCAN": 7}, "largest_force_ev_per_angstrom": 0.012, "relaxed_positions_of_atoms_that_moved_over_0.15_angstrom": {"Ge12": [6.66, 3.91, 7.04], "Ge13": [1.7, 4.56, 3.33], "Ge16": [0.2, 2.53, 1.43], "Ge19": [4.86, 8.63, 7.84], "Ge36": [7.47, 8.6, 0.68], "O39": [3.16, 5.32, 2.83], "O41": [9.14, 6.57, 8.49], "O42": [1.0, 5.77, 1.13], "O44": [11.44, 3.43, 0.37], "O46": [10.36, 10.24, 7.29], "O47": [8.26, 7.51, 11.08], "O48": [8.21, 8.89, 5.04], "O49": [11.7, 1.37, 2.36], "O51": [7.7, 4.56, 5.79], "O52": [5.07, 4.44, 6.64], "O60": [0.36, 8.88, 7.99], "O61": [2.69, 5.37, 7.64], "O68": [8.13, 8.66, 2.27], "O71": [0.47, 10.07, 4.52], "O72": [5.74, 9.47, 6.59], "O78": [9.92, 3.88, 8.0], "O83": [5.19, 6.91, 7.88], "O90": [9.02, 0.76, 2.46], "O92": [9.54, 1.12, 7.06], "O93": [7.38, 1.45, 0.44], "O96": [3.16, 8.46, 7.42], "O97": [9.07, 4.85, 10.68], "O98": [1.04, 3.44, 7.91], "O99": [1.95, 10.94, 6.7], "O100": [1.18, 5.34, 9.87], "O104": [10.69, 10.39, 2.25], "O107": [8.94, 3.62, 1.74], "Li109": [13.57, 4.49, 6.14]}}, {"charge": "0", "unpaired_electrons": 1, "carriers": "on or beside the defect", "lowest_of_the_charges_tried_at_fermi_levels": "above 5.01 eV", "formation_energy_in_r2scan_ev": -1.37, "bonds_of_the_added_Li": "O at 1.90, O at 1.90, O at 1.93 Å", "atoms_with_most_spin": [{"atom": "Ge3", "spin": 0.45, "from_the_added_atom_angstrom": 2.8, "bonds": "O at 1.79, O at 1.88, O at 1.91, O at 1.93 Å"}, {"atom": "O38", "spin": 0.2, "from_the_added_atom_angstrom": 4.6, "bonds": "Ge at 1.72, Ge at 1.91 Å"}, {"atom": "O61", "spin": 0.16, "from_the_added_atom_angstrom": 1.9, "bonds": "Ge at 1.72, Li at 1.90, Ge at 1.93 Å"}], "other_minima": [{"uncorrected_energy_over_this_in_hse06_ev": 0.21, "unpaired_electrons": 1, "carriers": "some spread over the cell"}], "unpaired_electrons_tried_in_either_method": [1], "starts": {"HSE06": 2, "r²SCAN": 13}, "largest_force_ev_per_angstrom": 0.033, "relaxed_positions_of_atoms_that_moved_over_0.15_angstrom": {"Ge1": [4.43, 6.08, 3.67], "Ge3": [2.4, 4.27, 8.83], "Ge4": [5.19, 1.99, 2.69], "Ge5": [4.03, 5.98, 6.77], "Ge9": [4.22, 2.42, 10.96], "Ge13": [1.75, 4.54, 3.28], "Ge16": [0.22, 2.51, 1.38], "Ge17": [8.77, 4.9, 8.94], "Ge19": [4.87, 8.63, 7.83], "Ge20": [1.63, 6.3, 11.05], "Ge21": [6.55, 8.87, 5.19], "Ge22": [4.3, 7.83, 1.09], "Ge27": [-0.02, 6.56, 2.12], "Ge31": [7.06, 1.52, 10.13], "Ge35": [8.1, 2.12, 1.89], "Ge36": [7.49, 8.59, 0.69], "O38": [2.99, 3.52, 10.48], "O39": [3.22, 5.25, 2.75], "O41": [9.04, 6.56, 8.47], "O42": [1.03, 5.73, 1.0], "O44": [11.43, 3.4, 0.34], "O45": [4.94, 0.25, 2.67], "O46": [10.35, 10.21, 7.24], "O47": [8.31, 7.53, 11.09], "O48": [8.28, 8.91, 5.04], "O49": [11.72, 1.35, 2.32], "O50": [7.1, 4.54, 8.58], "O52": [4.95, 4.51, 6.56], "O53": [0.43, 5.66, 3.58], "O55": [7.04, -0.01, 9.31], "O56": [3.6, 6.61, 0.06], "O58": [5.65, 2.53, 9.91], "O60": [0.36, 8.88, 7.94], "O61": [2.48, 5.58, 7.41], "O62": [5.41, 0.35, 5.42], "O66": [11.37, 1.75, 9.02], "O67": [6.86, 2.33, 3.08], "O68": [8.09, 8.58, 2.3], "O72": [5.83, 9.48, 6.64], "O73": [3.64, 6.52, 5.16], "O76": [5.88, 5.09, 3.61], "O78": [9.79, 3.86, 7.96], "O80": [4.84, 2.85, 1.24], "O82": [3.83, 0.7, 10.84], "O83": [5.11, 6.91, 7.81], "O85": [8.6, 2.18, 9.65], "O89": [5.93, 9.83, 3.87], "O90": [9.04, 0.77, 2.45], "O92": [9.47, 1.07, 7.05], "O93": [7.38, 1.47, 0.45], "O97": [9.04, 4.83, 10.65], "O98": [1.0, 3.47, 7.86], "O100": [1.26, 5.37, 9.68], "O101": [1.55, 3.2, 2.22], "O102": [10.65, 5.94, 1.49], "O104": [10.66, 10.37, 2.22], "O107": [8.96, 3.63, 1.74], "Li109": [13.45, 4.49, 6.14]}}]}